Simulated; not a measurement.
{"formula": "Pd12PtAu3", "space_group": "P4/mmm", "property": "Bader charges", "method": {"name": "r²SCAN, with Bader's analysis of the density", "program": "our DFT code", "known_error": "In our tests on over 100 crystals, our DFT code's and VASP's mean charges of an element differed by 0.01 e in the median, and by about 0.3 e at most, in perchlorates, where our DFT code's match a calculation with all the electrons."}, "notes": ["A Bader charge is not an oxidation state: in a salt it's usually smaller, and in an alloy it also counts how the atoms share the space.", "Our own script averages the atoms' charges, and gives any maximum of the density on a bond between two like atoms of a non-metal or metalloid to those atoms.", "Electrons between the atoms, as in an electride, count as an atom's unless the density has a maximum there.", "The values leave out spin–orbit coupling.", "The remaining notes are on the crystal's structure and ground state.", "The magnetic orders were compared without spin–orbit coupling, which is strong on Pt, and can change which is lowest."], "caution": "The crystal's structure or ground state is in some doubt; see the notes after the results.", "values": {"mean_charges_e": {"Pd": 0.06, "Pt": -0.2, "Au": -0.16}, "mean_basin_volumes_Å3": {"Pd": 14.9, "Pt": 16.9, "Au": 17.2}}, "structure": {"cell": {"a": 3.956, "c": 15.786}, "sites": [["Pd", "1a", 0, 0, 0], ["Pd", "1b", 0, 0, 0.5], ["Pd", "2g", 0, 0, 0.2485], ["Pd", "4i", 0, 0.5, 0.1219], ["Pd", "4i", 0, 0.5, 0.3741], ["Pt", "1c", 0.5, 0.5, 0], ["Au", "1d", 0.5, 0.5, 0.5], ["Au", "2h", 0.5, 0.5, 0.2479]], "relaxed_in": "r²SCAN", "starting_structure": "a calculated one from the Alexandria database"}, "ground_state": {"method": "r²SCAN", "program": "our DFT code", "energy_above_hull_meV_per_atom": 4, "magnetic_order": "ferromagnetic"}, "notes_on_the_results": {"notes": ["The remaining notes are on the crystal's structure and ground state.", "DFT often gives a metal weak moments that the real one lacks, so this one's may not be real."]}, "run_times": {"this_property": ["Our DFT code, r²SCAN single point with Bader charges (16 atoms, 864 k-points, spin-polarised): 2.4 min on 16 vCPUs (Intel Xeon)."]}}